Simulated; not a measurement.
{"formula": "CrRhPd2", "space_group": "P4/mmm", "property": "plasma frequency and Fermi velocity", "method": {"name": "r²SCAN", "program": "The DFT code and BoltzTraP2 26.3.1", "known_error": "In our tests on 28 metals, its plasma frequencies missed the measured ones by 13% in the median and were mostly too high, most of all in the magnets Fe and FeSn, at 1.7 and 2.6 times the measured."}, "notes": ["BoltzTraP2 interpolated the bands from 1063 irreducible k-points. The sums over the Fermi surface are at 300 K, without spin–orbit coupling. The plasma frequency is Drude's, unscreened. All electrons are taken to have one mean free path λ, which isn't calculated. Correlations that make electrons heavier are left out.", "These are the figures of the magnetic order that is given, and can change much with that order.", "The remaining notes are on the crystal's structure and ground state.", "r²SCAN puts the magnetic metals Cr, Fe and Co too low in energy beside many of their compounds, so one that has been made can seem unstable, most of all where that element is among its competing phases.", "r²SCAN can give a metal moments that are too large, or that the real one lacks, and can choose the wrong order."], "structure": {"cell": {"a": 3.861, "c": 3.852}, "sites": [["Cr", "1a", 0, 0, 0], ["Rh", "1c", 0.5, 0.5, 0], ["Pd", "2e", 0, 0.5, 0.5]], "relaxed_in": "r²SCAN", "starting_structure": "a calculated one from the Alexandria database"}, "values": {"plasma_frequency_eV": 5.26, "rms_fermi_velocity_1e5_m_per_s": 3.53, "resistivity_times_mean_free_path_1e-16_ohm_m2": 6.8, "lowest_plasma_frequency_eV": 5.15, "highest_plasma_frequency_eV": 5.48, "resistivity_times_mean_free_path_along_best_axis_1e-16_ohm_m2": 6.21, "resistivity_times_mean_free_path_along_worst_axis_1e-16_ohm_m2": 7.15}, "ground_state": {"method": "r²SCAN", "program": "dft", "energy_above_hull_meV_per_atom": 74, "magnetic_order": "antiferromagnetic"}, "notes_on_the_results": {"notes": ["The plasma frequency is 5.15 eV in the ab plane and 5.48 along c, with a root mean square of 5.26. On their own k-mesh, these sums have 1.22 states per eV and atom at the Fermi level.", "The resistivity times λ is 7.15 × 10⁻¹⁶ Ω m² in the ab plane and 6.21 along c, with a harmonic mean of 6.80."]}, "run_times": {"this_property": ["r²SCAN single point with band energies, 9 runs (8 atoms, 9×9×9 k-mesh, spin-polarised): from 12 s (bands at 75 k-points) to 49 s (bands at 405 k-points) on 16 vCPUs, summing to 3.1 min.", "BoltzTraP2, band interpolation and Boltzmann transport, 4 runs (8 atoms, 30 bands): from 13 s (75 irreducible k-points) to 33 s (1,063 irreducible k-points) on 4 vCPUs (AMD EPYC), summing to 84 s.", "Together these used 56 vCPU-minutes."]}}